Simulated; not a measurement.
{"formula": "PrCu3Mn4O12", "space_group": "Im-3", "property": "magnetic moments under pressure", "method": {"name": "r²SCAN+U (U = 1.7 eV on Mn), from cells of slightly less and more volume with the shape and atoms relaxed, at 0 K", "program": "our DFT code", "known_error": "In our tests of r²SCAN on three strongly magnetic metals, the net moment's fall with pressure was within 12% of the measured one in two of them, but three times too small in YFe₂, and in 29 crystals whose d ln m/d ln V was 1 or more, another meta-GGA found no magnetic order in half, and typically differed by a factor of two in the rest; none of those tests used our PAW files with 4f in the core."}, "notes": ["The remaining notes are on the crystal's structure and ground state.", "Pr is calculated as trivalent, with its 4f electrons held in the core, so their moment and levels are left out. Its PAW file is pslibrary's, regenerated with an added f projector that was set by agreement with VASP.", "r²SCAN binds monovalent Cu in oxides too weakly against divalent Cu and the metal, by about 0.1 eV for each Cu atom in our test against measurement. So it makes Cu₂O unstable against CuO and Cu, though the real one is stable.", "r²SCAN+U can choose the wrong magnetic order, or give one to a crystal that really has none."], "caution": "The crystal's structure or ground state is in some doubt; see the notes after the results.", "structure": {"cell": {"a": 7.306}, "sites": [["Pr", "2a", 0, 0, 0], ["Cu", "6b", 0, 0.5, 0.5], ["Mn", "8c", 0.25, 0.25, 0.25], ["O", "24g", 0, 0.1801, 0.3017]], "relaxed_in": "r²SCAN+U (U = 1.7 eV on Mn)", "starting_structure": "a calculated one from the Materials Project"}, "values": {"log_moment_slope_with_log_volume": 0.78, "hydrostatic_bulk_modulus_GPa": 213}, "ground_state": {"method": "r²SCAN+U", "program": "our DFT code", "energy_above_hull_meV_per_atom": 3, "magnetic_order_without_4f_moments": "ferrimagnetic"}, "notes_on_the_results": {"notes": ["With 2% less and more volume (steps of 0.02 in ln V), and the shape and atoms relaxed, in the same magnetic order, the pressure changes by +4.48 and −4.05 GPa, which is a bulk modulus of 213 GPa.", "The integral of the spin density's size, which is 0.86 μB per atom, changes by −1.50% when squeezed and by +1.61% when stretched, so d ln m/d ln V is 0.78. The net moment doesn't change.", "The remaining notes are on the crystal's structure and ground state.", "The crystal comes out as a metal with its U, which suits insulators: a U favours moments, and an order of charges or orbitals that would open a gap can be missed."]}, "run_times": {"this_property": ["Our DFT code, r²SCAN+U relaxation in a fixed cell, 3 runs (20 atoms, 8×8×8 k-mesh, spin-polarised, 3 steps): 32 to 36 s each on 16 vCPUs (AMD EPYC), summing to 1.7 min."]}}